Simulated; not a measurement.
{"formula": "Sr2MnPt4Si3", "space_group": "P-4m2", "property": "orbital make-up of the electronic states", "method": {"name": "r²SCAN, with Löwdin's projections of the states", "program": "our DFT code", "known_error": "In our tests on 61 crystals, our DFT code and VASP agreed within 0.05 eV on a centre and 1 point on a share nine times in ten, but another choice of orbitals often changes a share by 10 to 60% of itself, and typically moves a centre by 0.1 eV, or by 0.3 for an early metal's d and 0.7 for a metal's p."}, "notes": ["Our DFT code projects the states on free atoms' orbitals, made orthogonal by Löwdin's method, and our own script averages over energy, so counts and shares are approximate.", "A shell's centre is the mean energy of the middle 80% of its filled states, over all its element's atoms, and its marks are the means around their 10% and 90% points. Its count includes its share of the bonds, so a formally empty shell has one too.", "Energies are from the Fermi level, and states are counted down to −12 eV, or −17 for Si 3p. A shell may have gaps between its marks, so its centre is a mean and needn't be a level. Weight in a distant band can pull a mark far out, and the centre too.", "Densities of states are of both spins, and are converged to about 5%, except beside narrow peaks and in dips. Those at the Fermi level are averaged over about 0.1 eV, so beside a steep edge they take in its tail.", "The rest of the states lies in shells that aren't named, such as most elements' outer s, or in no orbital, as between the atoms. Most metals' empty p shells aren't projected on, so their neighbours' counts and shares take in part of that weight.", "The empty d shell of Sr is projected on for the shares, and not for the counts.", "The d shell of Sr is wide enough to take in part of the neighbours' states, so its weight at the Fermi level can be too high.", "These states are calculated without spin–orbit coupling, which would split Pt 5d.", "The remaining notes are on the crystal's structure and ground state.", "r²SCAN can give a metal moments that are too large, or that the real one lacks, and can choose the wrong order."], "values": {"filled_shells": {"Mn 3d": {"electrons_per_atom": 5.5, "centre_eV": -3.36, "lower_mark_eV": -5.0, "upper_mark_eV": -1.7}, "Pt 5d": {"electrons_per_atom": 9.1, "centre_eV": -4.02, "lower_mark_eV": -5.7, "upper_mark_eV": -2.1}, "Si 3p": {"electrons_per_atom": 3.1, "centre_eV": -3.78, "lower_mark_eV": -6.3, "upper_mark_eV": -0.5}}, "states_at_the_fermi_level_per_eV_per_atom": 0.37, "mean_states_per_eV_per_atom_in_ranges_from_the_fermi_level": {"−1.5 to 0 eV": 0.42, "−0.3 to 0 eV": 0.42, "0 to 0.3 eV": 0.42, "0 to 1.5 eV": 0.46}, "shares_at_the_fermi_level_percent": {"Si 3p": 38, "Pt 5d": 26, "Sr 4d": 18, "Mn 3d": 4, "the rest": 14}, "states_at_the_fermi_level_per_eV_per_atom_of_its_element": {"Sr 4d": 0.34, "Mn 3d": 0.14, "Pt 5d": 0.24, "Si 3p": 0.46}}, "structure": {"cell": {"a": 4.327, "c": 9.981}, "sites": [["Sr", "2g", 0, 0.5, 0.2504], ["Mn", "1a", 0, 0, 0], ["Pt", "1c", 0.5, 0.5, 0.5], ["Pt", "1d", 0, 0, 0.5], ["Pt", "2g", 0, 0.5, 0.8666], ["Si", "1b", 0.5, 0.5, 0], ["Si", "2g", 0, 0.5, 0.6232]], "relaxed_in": "r²SCAN", "starting_structure": "a calculated one from the Alexandria database"}, "ground_state": {"method": "r²SCAN", "program": "our DFT code", "energy_above_hull_meV_per_atom": 46, "magnetic_order": "antiferromagnetic"}, "notes_on_the_results": {"notes": ["Within 1.5 eV of the Fermi level the density of states, per eV and atom and averaged over about 0.1 eV, is highest (0.67) at the upper end of that range. Within 1.5 eV of the Fermi level it is lowest (0.17) at −1.40 eV."]}, "run_times": {"this_property": ["Our DFT code, r²SCAN single point with density of states, 2 runs (20 atoms, 6×6×6 k-mesh, 11×11×11 k-mesh for the density of states, spin-polarised): 2.4 to 5.5 min each on 16 vCPUs.", "Of these, the runs added for the analysis of the shells (methods run: r²SCAN) used 38 vCPU-minutes.", "Of these, the runs added for the analysis of the Fermi level (methods run: r²SCAN) used 87 vCPU-minutes.", "A calculation may also rest on runs that weren't added for it."]}}